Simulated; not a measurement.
{"material": "amorphous Zr₄₃Mg₂₃Ta₂₂Si₁₂ oxide", "family": "amorphous high-κ oxides", "design": {"base": "Zr", "second": "Mg", "second_percent": 23, "third": "Si", "third_percent": 12, "fourth": "Ta", "fourth_percent": 22, "nitrogen": 0}, "nominal_atomic_percent": {"Mg": 7.99, "O": 65.28, "Si": 4.17, "Ta": 7.64, "Zr": 14.93}, "method": "One cell of this glass, which learned potentials quenched from the melt and DFT then relaxed. One cell's values scatter about the glass's. Springs kept the hot anions from pairing. So fast a quench leaves more disorder than a real glass has, and the composition may really crystallise or unmix. VASP then calculated the cells in r²SCAN+rVV10 at one k-point, without spin. A cell counts as relaxed if no force is over 0.15 eV/Å. A learned potential proposes how the ions follow a strain or a field, and directions in which it slides are pinned. That can leave one cell's modulus a fifth too high. The moduli are Voigt's averages, an upper bound. Neighbours are counted within 1.32 times the cation's usual distance to its three nearest anions, and their means are over the cations. The mean bond length averages each kind of bond's median. The formation energy is from the elements' crystals and molecules, whose runs had their own cutoff and k-meshes, with no correction. The electrons' responses are plain r²SCAN's. The spectrum is of independent electrons on a finer mesh, with the empty bands raised by HSE06's shift. Tauc's line is fitted where α is 30,000 to 200,000 per cm, and no gap is given where it ends well below the cells' lowest transitions. The index is at 633 nm, from ε∞ in a finite field, with that spectrum's dispersion.", "check_against_measurements": {"summary": "Against measurements on dense films and bulk glasses of oxides and oxynitrides, this method's mean error, and its root-mean-square error in a change, were: density 1% low and 5% (45 cases); Young's modulus 18% low and 21% (29 cases); index 1% high and 3% (34 cases); dielectric constant κ 3% low and 37% (76 cases); Tauc gap 13% low and 23% (31 cases, and 1 with no value). Over amorphous materials of all sorts, they were 1% high and 2% for 50 bond lengths, and 1% high and 13% for 53 coordination numbers. No formation energy or thermal conductivity was compared.", "properties": {"density": {"bar": "met", "least_change_taken_as_resolved": "12%"}, "Young's modulus": {"bar": "missed, with an error in a change of 21% (23% among films), against a bar of 11% and 64% for predicting no change", "least_change_taken_as_resolved": "26%"}, "refractive index": {"bar": "missed, with an error in a change of 4.1% among films, against a bar of 3.5% and 19% for predicting no change", "least_change_taken_as_resolved": "7%"}, "dielectric constant κ": {"bar": "missed, with an error in a change of 37% (45% among films), against a bar of 15% and 90% for predicting no change", "least_change_taken_as_resolved": "57%"}, "Tauc gap": {"bar": "missed, with an error in a change of 23%, against a bar of 9% and 39% for predicting no change", "least_change_taken_as_resolved": "26%"}, "mean bond length": {"bar": "missed, with an error in a change of 2.7% among films, against a bar of 2% and 22% for predicting no change", "least_change_taken_as_resolved": "4%"}, "mean coordination number": {"bar": "missed, with an error in a change of 13% (15% among films), against a bar of 10% and 69% for predicting no change", "least_change_taken_as_resolved": "17%"}}}, "known_limit": "In the comparison with measurements, five of nine films with much La or Zr had a calculated κ of 1.6 to 1.8 times the measured one, though two of LaLuO₃ had a third too little. So a rise in κ that comes from adding either may not be real.", "atoms_in_the_cell": {"Mg": 8, "O": 63, "Si": 5, "Ta": 6, "Zr": 15}, "density_g_per_cm3": 5.235, "youngs_modulus_gpa": 92.848, "mean_coordination": 5.647, "mean_bond_length_angstrom": 2.03, "formation_energy_ev_per_atom": -3.289, "static_dielectric_constant": 16.845, "refractive_index": 1.987, "tauc_gap_ev": 5.166, "bulk_modulus_gpa": 91.619, "shear_modulus_gpa": 34.877, "electronic_dielectric_constant": 3.827, "hse06_gap_between_levels_at_gamma_ev": 4.792, "failures": [], "structure_from_the_learned_potential": {"cubic_cell_side_angstrom": 10.657, "positions_angstrom": {"Mg": [[9.958, 5.212, 4.384], [3.766, 8.963, 0.709], [10.593, 2.728, 6.631], [6.974, 6.469, 4.133], [7.756, 4.771, 1.328], [8.135, 0.728, 9.083], [4.347, 6.637, 6.301], [1.548, 9.799, 3.68]], "O": [[0.353, 7.891, 7.485], [7.324, 6.188, 0.001], [7.773, 8.132, 2.993], [2.73, 10.077, 2.067], [4.743, 3.165, 5.592], [4.188, 1.943, 0.229], [9.836, 8.062, 0.485], [7.142, 2.225, 4.132], [6.352, 7.813, 8.909], [3.917, 8.999, 9.165], [6.31, 3.238, 1.517], [8.713, 6.7, 5.033], [1.038, 4.555, 3.095], [5.23, 5.404, 7.464], [5.093, 8.074, 1.96], [2.378, 6.929, 1.696], [8.048, 0.13, 2.584], [6.054, 10.403, 8.471], [9.785, 1.161, 7.82], [9.382, 6.159, 9.05], [2.781, 7.536, 7.107], [4.855, 0.453, 6.291], [2.01, 3.181, 5.092], [6.94, 1.901, 7.249], [6.809, 1.733, 10.027], [9.927, 0.835, 5.209], [1.851, 2.212, 7.684], [1.511, 7.227, 9.612], [7.486, 4.499, 8.44], [1.309, 2.463, 10.226], [9.056, 3.879, 10.641], [0.593, 5.339, 0.453], [5.2, 7.269, 4.641], [7.577, 9.302, 0.465], [1.266, 10.237, 7.531], [2.834, 8.317, 4.282], [5.165, 3.882, 9.855], [5.082, 8.541, 6.807], [0.548, 5.57, 6.171], [3.707, 4.384, 3.172], [6.791, 4.678, 5.032], [4.46, 1.781, 3.282], [9.255, 5.507, 2.392], [5.951, 5.498, 2.736], [4.392, 2.037, 8.066], [4.26, 6.567, 10.39], [10.469, 9.213, 2.725], [1.649, 9.93, 9.999], [0.278, 9.072, 5.202], [9.516, 3.407, 5.042], [2.856, 4.152, 0.582], [8.814, 9.404, 8.505], [5.123, 10.52, 1.215], [8.382, 9.33, 5.578], [0.22, 6.984, 3.841], [2.36, 4.94, 8.808], [9.766, 0.654, 10.454], [10.145, 3.999, 8.17], [9.778, 2.346, 2.381], [1.873, 2.038, 2.075], [5.801, 9.987, 3.883], [2.798, 5.82, 4.83], [2.745, 0.203, 4.962]], "Si": [[5.342, 8.937, 8.336], [5.625, 1.056, 7.588], [8.944, 4.518, 9.176], [5.765, 2.614, 0.115], [2.341, 4.396, 4.08]], "Ta": [[2.535, 5.881, 0.065], [8.955, 1.921, 4.026], [9.211, 8.321, 4.256], [1.971, 8.729, 8.507], [3.492, 1.133, 1.891], [6.422, 9.559, 2.173]], "Zr": [[0.509, 3.396, 1.337], [0.036, 6.757, 1.82], [8.329, 7.875, 9.773], [3.068, 3.106, 9.349], [0.564, 5.834, 8.119], [5.642, 3.523, 3.565], [3.2, 1.836, 6.056], [0.668, 0.89, 9.162], [5.846, 5.751, 9.412], [4.193, 6.575, 3.065], [9.873, 9.979, 6.778], [6.336, 3.859, 6.707], [9.353, 10.039, 1.261], [4.386, 9.458, 5.082], [1.401, 7.356, 5.532]]}}, "structure_relaxed_by_dft": {"cubic_cell_side_angstrom": 10.64, "positions_angstrom": {"Mg": [[9.928, 5.184, 4.373], [3.744, 8.9, 0.763], [10.639, 2.815, 6.608], [6.973, 6.452, 4.117], [7.729, 4.782, 1.33], [8.155, 0.803, 9.026], [4.297, 6.604, 6.305], [1.527, 9.79, 3.701]], "O": [[0.313, 7.918, 7.489], [7.32, 6.185, 10.62], [7.735, 8.104, 2.995], [2.713, 10.033, 2.093], [4.759, 3.178, 5.592], [4.176, 1.921, 0.232], [9.805, 8.071, 0.475], [7.118, 2.206, 4.135], [6.321, 7.807, 8.883], [3.867, 8.992, 9.182], [6.295, 3.21, 1.519], [8.709, 6.681, 5.03], [1.017, 4.536, 3.085], [5.245, 5.39, 7.441], [5.104, 8.056, 1.979], [2.409, 6.933, 1.708], [8.081, 0.118, 2.593], [6.015, 10.371, 8.453], [9.794, 1.198, 7.741], [9.389, 6.176, 9.025], [2.687, 7.36, 7.181], [4.885, 0.469, 6.254], [2.008, 3.168, 5.087], [6.96, 1.893, 7.249], [6.785, 1.716, 9.989], [9.896, 0.75, 5.12], [1.871, 2.226, 7.67], [1.484, 7.227, 9.639], [7.501, 4.494, 8.42], [1.314, 2.473, 10.198], [9.056, 3.897, 10.638], [0.604, 5.334, 0.474], [5.198, 7.24, 4.656], [7.579, 9.311, 0.474], [1.296, 10.23, 7.496], [2.83, 8.299, 4.322], [5.157, 3.87, 9.842], [4.937, 8.53, 6.819], [0.53, 5.543, 6.15], [3.7, 4.368, 3.162], [6.815, 4.669, 4.994], [4.429, 1.772, 3.308], [9.211, 5.535, 2.393], [5.947, 5.482, 2.714], [4.395, 2.024, 8.051], [4.264, 6.574, 10.381], [10.452, 9.179, 2.713], [1.555, 9.917, 9.996], [0.269, 9.042, 5.191], [9.517, 3.361, 5.014], [2.881, 4.142, 0.598], [8.801, 9.439, 8.5], [5.098, 10.491, 1.226], [8.343, 9.28, 5.597], [0.219, 6.963, 3.831], [2.375, 4.94, 8.82], [9.741, 0.713, 10.404], [10.174, 4.013, 8.182], [9.754, 2.334, 2.351], [1.867, 2.03, 2.065], [5.839, 9.99, 3.879], [2.78, 5.804, 4.808], [2.753, 0.202, 4.95]], "Si": [[5.284, 8.921, 8.336], [5.634, 1.053, 7.577], [8.957, 4.538, 9.167], [5.747, 2.594, 0.114], [2.325, 4.379, 4.061]], "Ta": [[2.539, 5.867, 0.071], [8.928, 1.871, 3.987], [9.189, 8.305, 4.247], [1.937, 8.722, 8.517], [3.484, 1.107, 1.901], [6.433, 9.535, 2.163]], "Zr": [[0.501, 3.381, 1.315], [0.024, 6.763, 1.815], [8.313, 7.883, 9.733], [3.079, 3.103, 9.333], [0.603, 5.858, 8.092], [5.634, 3.513, 3.559], [3.22, 1.833, 6.04], [0.666, 0.923, 9.108], [5.833, 5.744, 9.387], [4.192, 6.552, 3.072], [9.85, 9.965, 6.755], [6.371, 3.858, 6.681], [9.38, 10.052, 1.226], [4.402, 9.459, 5.057], [1.393, 7.336, 5.516]]}}, "run_times": ["melt and quench on the learned potential PET-MAD-S 1.6 (with VASP's single points, to correct its pressure), 6 runs (97 to 101 atoms): 3,779 to 7,239 s each on 4 vCPUs (AMD EPYC, Intel Xeon).", "r²SCAN+rVV10 relaxation in VASP, 6 runs (97 to 101 atoms): 280 to 1,370 s each on 16 vCPUs (AMD EPYC, Intel Xeon).", "r²SCAN response to a field in VASP, 4 runs (97 to 101 atoms): 1,661 to 2,214 s each on 16 vCPUs (AMD EPYC).", "r²SCAN+rVV10 force constants in VASP, 4 runs (97 to 101 atoms): 488 to 745 s each on 16 vCPUs (AMD EPYC).", "r²SCAN+rVV10 elastic constants in VASP, 6 runs (97 to 101 atoms): 810 to 3,248 s each on 16 vCPUs (AMD EPYC).", "HSE06 levels in VASP, 4 runs (97 to 101 atoms): 220 to 297 s each on 16 vCPUs (AMD EPYC).", "r²SCAN optical spectrum in VASP, 4 runs (97 to 101 atoms): 513 to 915 s each on 16 vCPUs (AMD EPYC, Intel Xeon)."]}